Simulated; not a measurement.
{"material": "amorphous Hf₀.₈Si₀.₂O₂ on GaN", "family": "amorphous insulators on GaN and silicon carbide", "design": {"channel": "GaN", "host": "Hf", "guest": "Si", "share": 0.2, "nitrogen": 0}, "what": "band alignment of amorphous Hf₀.₈Si₀.₂O₂ on GaN(0001)", "method": "The line-up is the mean of 10 stacks in r²SCAN, and the insulator's edges are the median of 6 vibrating cells in dielectric-dependent PBE0. All were quenched with the learned potential PET-MAD. The channel's edges are HSE06's, with spin–orbit coupling. The code is our DFT code, but for the channel's lattice and spin–orbit shift and the permittivity, which are VASP's. The interfaces are abrupt, with no interlayer. A stack has a gap if r²SCAN gives it over 0.3 eV at its one k-point. The others are averaged in, and the barriers are unsound if they are the majority. The optical permittivity is from r²SCAN in VASP.", "check_against_measurements": {"summary": "Barriers for holes were compared with 18 photoemission values from three groups, mostly of simple oxides on GaN. A change of insulator within one group's values was 0.63 eV off, against 1.03 eV for predicting no change, but among the metal oxides alone it was hardly better than predicting no change. Barriers for electrons failed the same check (1.6 eV off, no better than no change), and oxynitrides, the interface's own dipole and the other properties are unchecked.", "properties": {"barrier for holes": {"bar": "missed, with an error in a change of 0.63 eV, where 0.5 was allowed and predicting no change gives 1.03", "least_change_taken_as_resolved": "0.65 eV"}}, "failed": {"barrier for electrons": "an error in a change of 1.63 eV, against a bar of 0.50 and 1.60 for predicting no change"}}, "caveats": ["The hybrid's gaps of these glasses can miss those of real films by about 2 eV either way. Silica's is 9.9 eV against a measured 8.9 (Afanas'ev and Stesmans, 2000), and MgO's barriers on GaN are 2.3 eV for holes and 0.1 for electrons, against a measured 1.2 and 2.8 (Supardan and colleagues, 2019)."], "caution": "Some of these results are doubtful; see the notes after them.", "against_photoemission": "This very pair wasn't compared. In the check's HfO₂ on GaN, the barrier for holes is 0.31 eV above the median of 2 series of measurements (whose values span 1.3 eV). This design may miss by another amount.", "percent_of_stacks_with_a_gap": 100.0, "channel_gap_ev": 3.154, "values": {"electron_barrier_ev": 2.253, "hole_barrier_ev": 1.189, "insulator_gap_ev": 6.596, "density_g_cm3": 7.285, "optical_permittivity": 3.51}, "standard_errors_of_sampling": {"electron_barrier_ev": 0.12, "hole_barrier_ev": 0.117, "insulator_gap_ev": 0.103, "density_g_cm3": 0.145, "optical_permittivity": 0.075}, "definitions": "The barrier for holes is the channel's valence edge less the insulator's, and that for electrons is the insulator's conduction edge less the channel's. By our own rule, the glass's valence edge passes over one filled level for every 20 anions, which in oxides usually puts it 0.2 to 0.7 eV under the highest, and with nitrogen can put it further. Its conduction edge passes over up to as many empty levels that are spread over fewer than ten atoms.", "notes_on_the_results": {"known_limit": "Against 12 measured cases on GaN and SiC, ten of this method's conduction edges were within about 0.8 eV, as often high as low. MgO's was about 3 eV too low, and that of an oxide of Al and Ti 1.5 eV too high. So a change in the barrier for electrons between insulators was no better than predicting none. "}, "run_times": ["r²SCAN and HSE06 on the channel's crystal in our DFT code (4 atoms): 11 s on 16 vCPUs (Intel Xeon).", "melt, quench and vibrations of the glass with PET-MAD, 6 runs (105 atoms): 2,193 to 2,435 s each on 4 vCPUs (AMD EPYC).", "r²SCAN relaxation of the glass in our DFT code, 6 runs (105 atoms): 224 to 977 s each on 16 vCPUs (AMD EPYC, Intel Xeon).", "levels of the glass in our DFT code, once with HSE06 and twice with dielectric-dependent PBE0, 6 runs (105 atoms): 405 to 776 s each on 16 vCPUs (AMD EPYC, Intel Xeon).", "melt and quench of the insulator on the channel with PET-MAD, 10 runs (282 atoms): 872 to 2,160 s each on 16 vCPUs (AMD EPYC, Intel Xeon).", "r²SCAN relaxation of the stack in our DFT code, 10 runs (372 atoms): 376 to 1,390 s each on 16 vCPUs (AMD EPYC, Intel Xeon)."]}